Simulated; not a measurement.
{"formula": "Ca3Cu2Sn3", "space_group": "Cmcm", "property": "electric field gradients and quadrupole couplings", "method": {"name": "r²SCAN", "program": "dft", "known_error": "In our tests on 74 crystals, 83 quadrupole couplings of various elements lay typically 10% from the measured ones, and within 25% four times in five, though small ones can be far off."}, "notes": ["The gradients are for atoms at rest. Vzz is the tensor's principal value of largest size. A coupling is the size of eQVzz/h, for the isotope's tabulated quadrupole moment Q (Stone, IAEA, INDC(NDS)-0833, 2021). A site's number counts its element's sites in the structure's order.", "Spin–orbit coupling is left out, which can move the gradients at and beside Sn. In our tests it moved some heavy elements' by next to nothing, and Bi's in Bi₂Se₃ by over half."], "caution": "Some of these results are doubtful; see the notes after them.", "values": {"sites": {"Ca1": {"Vzz_1e21_V_per_m2": 1.05, "asymmetry": 0.07, "isotope": "43Ca", "quadrupole_coupling_size_MHz": 1.03, "highest_NQR_line_MHz": 0.221}, "Ca2": {"Vzz_1e21_V_per_m2": 1.12, "asymmetry": 0.05, "isotope": "43Ca", "quadrupole_coupling_size_MHz": 1.1, "highest_NQR_line_MHz": 0.236}, "Cu": {"Vzz_1e21_V_per_m2": 2.04, "asymmetry": 0.54, "Vzz_axis": "at 86° to its shortest bond (to Sn)", "isotope": "63Cu", "quadrupole_coupling_size_MHz": 10.9, "highest_NQR_line_MHz": 5.69}, "Sn1": {"Vzz_1e21_V_per_m2": 6.63, "asymmetry": 0.38}, "Sn2": {"Vzz_1e21_V_per_m2": 16.9, "asymmetry": 0.18}}}, "structure": {"cell": {"a": 4.537, "b": 11.067, "c": 15.338}, "sites": [["Ca", "4c", 0, 0.1332, 0.25], ["Ca", "8f", 0, 0.414, 0.1105], ["Cu", "8f", 0, 0.2906, 0.6006], ["Sn", "4c", 0, 0.836, 0.25], ["Sn", "8f", 0, 0.1256, 0.038]], "relaxed_in": "r²SCAN", "starting_structure": "a calculated one from the Alexandria database"}, "ground_state": {"method": "r²SCAN", "program": "dft", "energy_above_hull_meV_per_atom": 14, "magnetic_order": "none"}, "notes_on_the_results": {"notes": ["By Löwdin's projections, Cu's d orbitals hold 9.74 electrons, and dxy + dx²−y² − (dxz + dyz)/2 − dz² is −0.01, with z along the axis of Vzz. These counts move charge from anions to cations, so they compare only between sites with like neighbours, and to about 0.03 electron. A positive imbalance makes Vzz more positive, but uneven p orbitals, which aren't counted, often outweigh it.", "At Ca1, Ca2, Sn1 and Sn2, a coarser mesh of k-points may change the gradient by up to a quarter, or by 0.04 × 10²¹ V/m² where it is small."]}, "run_times": {"this_property": ["r²SCAN single point with electric field gradients, 2 runs (16 atoms): 17 s (288 k-points) and 20 s (480 k-points) on 16 vCPUs (AMD EPYC).", "r²SCAN single point (16 atoms, 288 k-points): 28 s on 16 vCPUs (AMD EPYC).", "Together these used 17 vCPU-minutes."]}}